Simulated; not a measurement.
{"formula": "ScB2", "space_group": "P6/mmm", "property": "pair of antisites", "of": {"defect": "B and Sc on each other's sites", "ends_as": "another defect, in which an exchanged atom lies far from the site that it was given", "charge": 0}, "method": {"name": "r²SCAN supercell, relaxed in a fixed cell", "program": "dft", "known_error": "It wasn't checked against measurement; in seven tests a larger cell changed it by up to 0.34 eV, and may change it by more where the two atoms aren't neighbours or leave their sites."}, "notes": ["Two nearby atoms of unlike elements, from among B and Sc, were exchanged in a supercell of 81 atoms that repeats every 9.4 Å, and all atoms were relaxed in the fixed cell."], "caution": "Some of these results are doubtful; see the notes after them.", "values": {"energy_to_exchange_two_nearby_atoms_eV": 10.91}, "structure": {"cell": {"a": 3.142, "c": 3.526}, "sites": [["Sc", "1a", 0, 0, 0], ["B", "2d", "1/3", "2/3", 0.5]], "relaxed_in": "r²SCAN", "starting_structure": "a measured one from the Crystallography Open Database"}, "ground_state": {"method": "r²SCAN", "program": "dft", "energy_above_hull_meV_per_atom": 0, "magnetic_order": "none"}, "notes_on_the_results": {"notes": ["The cheapest pair that stays exchanged is B–Sc (4.03 Å), whose exchange takes 10.91 eV.", "The exchanged B ends 1.0 Å from the site that it was given, so the energy is that of what the swap turns into, and not of a plain pair of antisites. The distances that shorten by 0.4 Å or more, to under 3.6 Å, are 1 Sc–Sc from 4.03 to 3.25 Å, 2 B–B from 2.53 to 1.67 Å, 4 B–Sc from 3.14 to 2.60 Å, 2 B–B from 2.53 to 1.89 Å, 1 B–Sc from 3.53 to 2.93 Å, 3 B–Sc from 4.01 to 3.36 Å and 10 more, which may include new bonds. Besides, 2 B and 1 Sc move by 0.8 to 1.2 Å.", "A learned potential (PET-OMat) gave DFT its first guess. It also pushed the atoms around this pair to look for other minima, and the lowest that it reached in that way led DFT to a higher form. Also relaxed: B–Sc (4.03 Å) from a pushed guess, 0.46 eV higher. B–Sc (2.53 Å) doesn't count, since on relaxing one of the two atoms goes back to its own site."]}, "run_times": {"this_property": ["The learned potential PET-OMat, relaxations of a supercell with an antisite pair, 2 runs (81 atoms, 1 defect position): 36 to 41 s each on 16 vCPUs (AMD EPYC).", "r²SCAN relaxation in a fixed cell, 4 runs (81 atoms, 3×3×3 k-mesh): from 5.9 min (12 steps) to 10 min (7 steps) on 16 vCPUs (AMD EPYC), summing to 30 min.", "r²SCAN single point, 7 runs (81 atoms): from 1.8 min to 6.2 min (both of those: 3×3×3 k-mesh, spin-polarised) on 16 vCPUs, summing to 25 min.", "r²SCAN single point, 2 runs (3 atoms): 2 s (9×9×9 k-mesh) and 4 s (18×18×18 k-mesh) on 4 vCPUs (AMD EPYC).", "Together these used 15 vCPU-hours.", "Its runs, timed or not, include those on the perfect crystal."]}}